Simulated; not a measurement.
{"formula": "NaBeH3", "space_group": "P2_1/c", "property": "relaxed structure and formation energy", "method": {"name": "r²SCAN", "program": "dft", "known_error": "On compounds other than oxides and halides in our tests, it missed measured formation enthalpies by 0.06 eV per atom and volumes by 1.6% on average. Its competing phases and elements may have used any of our builds. Put on one zero, their energies agreed within 0.13 meV per atom in nine of ten, but about one magnetic run in fifty ended in another state."}, "notes": ["A learned potential took the relaxation's first steps, and DFT finished it. No distortion of lower symmetry was looked for, except any that an order of spins or orbitals brings, so the crystal may be unstable against one.", "The hull is built from a list of measured and predicted phases of these elements, in the same method. Most of those were relaxed by a learned potential and then loosely by DFT, which in a few left the potential's cell as it was.", "The formation energy leaves out zero-point energy, which matters with so much hydrogen.", "A label such as H1 counts that element's sites, in the structure's order.", "The formation energy is relative to bcc Na, hcp Be and H₂ molecules.", "The gap in r²SCAN is typically 20 to 30% too narrow, by our tests."], "structure": {"cell": {"a": 5.873, "b": 4.097, "c": 9.75, "beta": 113.81}, "sites": [["Na", "4e", 0.2357, 0.2348, 0.2139], ["Be", "4e", 0.35, 0.6442, 0.9923], ["H", "4e", 0.167, 0.7291, 0.8518], ["H", "4e", 0.3228, 0.7263, 0.1255], ["H", "4e", 0.3953, 0.2137, 0.4946]], "relaxed_in": "r²SCAN", "before_relaxation": {"source": "a calculated one from the Alexandria database", "space_group": "P2_1/c", "cell": {"a": 5.885, "b": 4.069, "c": 9.748, "beta": 114.52}, "sites": [["Na", "4e", 0.233, 0.2357, 0.2107], ["Be", "4e", 0.3504, 0.6457, 0.9905], ["H", "4e", 0.1679, 0.7325, 0.848], ["H", "4e", 0.319, 0.7274, 0.1226], ["H", "4e", 0.3932, 0.2164, 0.4928]]}}, "values": {"formation_energy_eV_per_atom": -0.25, "energy_above_hull_meV_per_atom": 12, "cohesive_energy_eV_per_atom": 2.63, "band_gap_eV": 5.22, "gap_is_direct": false, "least_direct_gap_eV": 5.33, "density_g_per_cm3": 1.08, "volume_Å3_per_atom": 10.73, "magnetic_order": "none", "dimensions_of_bonding": 3, "is_polar": false, "nearest_neighbours_Å": {"Be–H": 1.4, "Na–H": 2.19}, "neighbours": {"Na": "8 H at 2.19 to 2.69 Å", "Be": "4 H at 1.40 to 1.49 Å [BeH₄ tetrahedron, angles 91 to 121°]", "H1": "1 Be at 1.40 Å and 3 Na (1 at 2.19, 1 at 2.45 and 1 at 2.69 Å)", "H2": "1 Be at 1.41 Å and 3 Na (1 at 2.33, 1 at 2.39 and 1 at 2.43 Å)", "H3": "2 Be at 1.48 and 1.49 Å (89° apart) and 2 Na at 2.51 and 2.67 Å"}, "shortest_distances_of_other_pairs_Å": {"Be–Be": 2.08, "Na–Be": 2.94, "Na–Na": 3.54}, "lowest_mixture_of_other_formulas": [{"formula": "Na2BeH4", "space_group": "Pnma", "share_of_atoms": 0.7, "formation_energy_eV_per_atom": -0.308, "structure_is_by_analogy": true}, {"formula": "BeH2", "space_group": "Ibam", "share_of_atoms": 0.3, "formation_energy_eV_per_atom": -0.09, "structure_is_from": "the Materials Project"}], "energy_above_that_mixture_meV_per_atom": -7}, "notes_on_the_results": {"notes": ["Through its 8 H, Na shares edges with 6 Na and 3 Be, and corners with 2 Na and 4 Be. Through its 4 H, Be shares edges with 3 Na and 1 Be, and corners with 4 Na.", "The crystal lies 12 meV per atom above another structure of this formula, one from our own calculations in space group P2_12_12_1. That structure has a formation energy of −0.262 eV per atom and 10.1 Å³ per atom, and is listed with 20 atoms in its primitive cell. On its own mesh of k-points, that structure's gap is 5.7 eV in r²SCAN.", "The relaxed crystal is itself among the listed phases, one from Alexandria.", "No moments survive from a start with parallel spins.", "The band gap is indirect, from a point near k = (0.34, 0, −0.58) to a point near k = (0, 0.36, 0). The least direct gap lies at Γ. Here k is in the reciprocal axes of the conventional cell."]}, "run_times": {"relaxation_and_ground_state": ["The learned potential PET-MAD, first guess at the structure, which DFT may not use (20 atoms): 13 s on 4 vCPUs (AMD EPYC).", "r²SCAN single point (20 atoms, 48 k-points, spin-polarised): 14 s on 4 vCPUs (AMD EPYC).", "r²SCAN single point (20 atoms, 196 k-points): 8 s on 16 vCPUs (Intel Xeon).", "r²SCAN relaxation (20 atoms, 48 k-points, 6 steps): 7 s on 16 vCPUs (AMD EPYC).", "r²SCAN single point with band energies (20 atoms, 48 k-points, bands at 112 k-points): 6 s on 16 vCPUs (AMD EPYC).", "r²SCAN single point with band energies, 3 runs (20 atoms, 48 k-points): from 8 s (bands at 24 k-points) to 9 s (bands at 23 k-points) on 4 vCPUs (AMD EPYC), summing to 25 s.", "Together these used 9.1 vCPU-minutes."]}}